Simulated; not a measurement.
{"material": "amorphous La₀.₈Mg₀.₂O₁.₄ on Ga₂AsSb", "family": "amorphous insulators on silicon, germanium and other cubic channels", "design": {"channel": "Ga2AsSb", "host": "La", "guest": "Mg", "share": 0.2, "nitrogen": 0}, "what": "one cell of amorphous La₀.₈Mg₀.₂O₁.₄", "formula": "La32Mg8O56", "method": "Quenched from the melt with the learned potential PET-MAD, which also gave the vibrations, and relaxed with its cell in r²SCAN (our DFT code). The gap with vibrations is from one snapshot, so its difference from the gap at rest is noisy. A gap is at Γ. It passes over one filled level for every 20 anions, and up to as many empty ones that are spread over fewer than ten atoms. The optical permittivity is from r²SCAN in VASP.", "check_against_measurements": {"summary": "This method failed its check, against internal photoemission from one group on 12 channels and photoemission from seven groups on silicon. Between channels, a change in the insulator's conduction edge over the channel's valence edge was 0.68 eV off (root mean square), where 0.5 was allowed and predicting no change gives 0.70. A change of insulator was 0.69 eV off for electrons, against 0.64, and 0.87 for holes, against 0.92. Without silica, both were about twice as far off as predicting no change. Against internal photoemission, the conduction edges of insulators other than silica lay 0.5 eV too low on silicon, on average, and 0.5 eV too high on germanium. Barriers for holes were 0.7 eV too high on average, and Al₂O₃'s and HfO₂'s on silicon 0.9 to 2.3 eV too high. Nine of the alloy channels weren't compared, SiGe among them. The channel's gap, which the barrier for electrons subtracts, is unchecked, as are the density, the permittivity and the bonds.", "properties": {}}, "caveats": ["By our own rule, a cell is partly crystallised if its cations' strongest Bragg peak is over half a perfect crystal's. Glassy ones have 0.15 to 0.4 of it, and some lie between.", "The hybrid's gaps of these glasses can miss those of real films by about 2 eV either way. Silica's is 9.9 eV against a measured 8.9 (Afanas'ev and Stesmans, 2000)."], "quench_ps": 13.8, "partly_crystallised": false, "density_g_cm3": 5.87, "optical_permittivity_zz": 4.176, "gap_ev": {"r2scan": 3.771, "hse06": 4.743, "dielectric_dependent_pbe0": 5.385, "dielectric_dependent_pbe0_with_vibrations": 5.155}, "cations": {"La": {"anions_around": 6.562, "median_bond_angstrom": 2.465}, "Mg": {"anions_around": 4.25, "median_bond_angstrom": 1.98}}, "largest_force_left_ev_angstrom": 0.055, "structure_from_learned_potential": {"lattice_angstrom": [[11.605, 0.0, 0.0], [0.0, 11.605, 0.0], [0.0, 0.0, 11.605]], "sites_fractional": [["O", 0.5056, 0.008, 0.8443], ["La", 0.9474, 0.8817, 0.1112], ["Mg", 0.2808, 0.663, 0.354], ["O", 0.611, 0.5639, 0.5455], ["La", 0.0482, 0.1509, 0.3029], ["La", 0.3371, 0.7357, 0.5939], ["O", 0.0536, 0.0471, 0.1083], ["O", 0.3072, 0.557, 0.689], ["O", 0.8634, 0.6204, 0.4716], ["O", 0.3677, 0.5624, 0.4523], ["La", 0.4731, 0.8914, 0.2943], ["O", 0.4838, 0.6896, 0.201], ["La", 0.25, 0.0698, 0.0897], ["O", 0.5039, 0.8092, 0.4911], ["La", 0.5255, 0.5167, 0.3256], ["La", 0.6116, 0.1867, 0.4851], ["La", 0.1323, 0.7051, 0.9217], ["O", 0.2576, 0.9234, 0.5492], ["La", 0.7437, 0.3099, 0.1984], ["O", 0.2559, 0.3652, 0.8477], ["Mg", 0.3884, 0.6083, 0.8239], ["La", 0.7513, 0.2197, 0.7628], ["O", 0.5388, 0.39, 0.1693], ["O", 0.2582, 0.0256, 0.8888], ["O", 0.3342, 0.6521, 0.9757], ["Mg", 0.1755, 0.4684, 0.7387], ["O", 0.8239, 0.5499, 0.7161], ["O", 0.2175, 0.1568, 0.683], ["Mg", 0.9985, 0.3873, 0.1582], ["O", 0.1203, 0.2755, 0.1098], ["La", 0.9767, 0.1738, 0.9621], ["O", 0.7026, 0.6077, 0.2952], ["O", 0.6849, 0.814, 0.9304], ["O", 0.1348, 0.7698, 0.1135], ["O", 0.9937, 0.853, 0.6038], ["O", 0.9156, 0.9754, 0.3151], ["O", 0.8983, 0.694, 0.1653], ["O", 0.6792, 0.8881, 0.1856], ["La", 0.6585, 0.6473, 0.7791], ["La", 0.3008, 0.1295, 0.4931], ["La", 0.9907, 0.6498, 0.6213], ["La", 0.8722, 0.0114, 0.5411], ["O", 0.8803, 0.3338, 0.0445], ["O", 0.9325, 0.3105, 0.8057], ["O", 0.4742, 0.7506, 0.7568], ["La", 0.393, 0.8639, 0.9079], ["O", 0.9614, 0.0738, 0.7584], ["La", 0.0391, 0.2454, 0.6268], ["La", 0.3673, 0.1768, 0.8133], ["O", 0.4314, 0.9599, 0.0953], ["O", 0.6346, 0.2303, 0.9332], ["O", 0.8439, 0.2226, 0.5626], ["O", 0.9923, 0.8435, 0.9059], ["O", 0.2898, 0.8163, 0.299], ["O", 0.8259, 0.0383, 0.9792], ["La", 0.461, 0.4417, 0.6043], ["La", 0.2437, 0.4095, 0.0402], ["O", 0.1535, 0.6857, 0.4699], ["O", 0.0652, 0.5125, 0.0391], ["O", 0.2421, 0.5659, 0.2226], ["La", 0.6266, 0.0286, 0.0234], ["O", 0.5125, 0.4998, 0.8021], ["O", 0.0091, 0.5064, 0.283], ["O", 0.6954, 0.9767, 0.4482], ["Mg", 0.0727, 0.6201, 0.1724], ["O", 0.4648, 0.1328, 0.6284], ["La", 0.5551, 0.944, 0.651], ["Mg", 0.3161, 0.7006, 0.1414], ["O", 0.675, 0.3574, 0.3837], ["Mg", 0.8725, 0.6015, 0.3042], ["O", 0.3709, 0.2369, 0.0422], ["O", 0.7007, 0.5394, 0.965], ["O", 0.2584, 0.1101, 0.2828], ["La", 0.447, 0.2158, 0.2434], ["O", 0.7205, 0.0428, 0.6913], ["La", 0.1204, 0.8768, 0.4129], ["O", 0.4355, 0.3121, 0.4251], ["La", 0.7798, 0.4367, 0.5364], ["O", 0.0574, 0.5727, 0.7988], ["O", 0.9166, 0.2864, 0.2775], ["O", 0.0643, 0.0633, 0.4971], ["O", 0.2404, 0.7994, 0.7766], ["La", 0.6798, 0.7006, 0.1103], ["La", 0.6933, 0.7423, 0.4682], ["La", 0.5539, 0.3995, 0.9685], ["La", 0.1353, 0.9661, 0.7198], ["O", 0.1508, 0.2722, 0.4439], ["La", 0.832, 0.9073, 0.8148], ["O", 0.4724, 0.0738, 0.3832], ["O", 0.7239, 0.8021, 0.6573], ["O", 0.0773, 0.4479, 0.5967], ["Mg", 0.7451, 0.0018, 0.2885], ["La", 0.1592, 0.4587, 0.4128], ["O", 0.6525, 0.1348, 0.2159], ["La", 0.9024, 0.483, 0.9023], ["O", 0.6351, 0.3285, 0.6396]]}, "structure_after_r2scan": {"lattice_angstrom": [[11.885, 0.381, 0.033], [0.381, 11.646, -0.264], [0.033, -0.264, 11.332]], "sites_fractional": [["O", 0.4977, 0.0123, 0.8559], ["La", 0.9282, 0.8989, 0.1149], ["Mg", 0.258, 0.6412, 0.3397], ["O", 0.6102, 0.5678, 0.5451], ["La", 0.0093, 0.1634, 0.3118], ["La", 0.3408, 0.7407, 0.579], ["O", 0.0409, 0.0688, 0.1208], ["O", 0.3117, 0.5694, 0.6897], ["O", 0.8593, 0.6038, 0.4842], ["O", 0.3664, 0.5661, 0.4483], ["La", 0.4731, 0.8947, 0.286], ["O", 0.5216, 0.6992, 0.184], ["La", 0.2448, 0.1011, 0.1149], ["O", 0.5103, 0.8054, 0.4807], ["La", 0.5217, 0.5424, 0.3145], ["La", 0.5974, 0.1646, 0.5028], ["La", 0.1298, 0.7206, 0.9238], ["O", 0.256, 0.9221, 0.538], ["La", 0.7442, 0.3463, 0.1745], ["O", 0.2812, 0.3774, 0.8486], ["Mg", 0.3945, 0.6322, 0.8201], ["La", 0.7588, 0.2312, 0.7586], ["O", 0.5421, 0.4047, 0.1585], ["O", 0.2374, 0.0475, 0.9068], ["O", 0.331, 0.6793, 0.9746], ["Mg", 0.1914, 0.4777, 0.7414], ["O", 0.8021, 0.4724, 0.7155], ["O", 0.2001, 0.1558, 0.6837], ["Mg", 0.0157, 0.3984, 0.1741], ["O", 0.1564, 0.2979, 0.1814], ["La", 0.9713, 0.147, 0.9482], ["O", 0.7167, 0.5553, 0.2865], ["O", 0.7779, 0.7312, 0.909], ["O", 0.0964, 0.7839, 0.1362], ["O", 0.9702, 0.8424, 0.6325], ["O", 0.8945, 0.9976, 0.3061], ["O", 0.8831, 0.6913, 0.198], ["O", 0.6848, 0.8981, 0.1605], ["La", 0.6709, 0.6276, 0.7586], ["La", 0.29, 0.1198, 0.4879], ["La", 0.0169, 0.6413, 0.594], ["La", 0.8665, 0.0054, 0.5367], ["O", 0.9125, 0.3204, 0.0608], ["O", 0.9568, 0.3033, 0.817], ["O", 0.4781, 0.7665, 0.7626], ["La", 0.3745, 0.8832, 0.9165], ["O", 0.9446, 0.0769, 0.7434], ["La", 0.0321, 0.252, 0.6267], ["La", 0.3493, 0.1792, 0.8135], ["O", 0.4185, 0.974, 0.103], ["O", 0.6544, 0.2364, 0.94], ["O", 0.8369, 0.2185, 0.5439], ["O", 0.0114, 0.8804, 0.9072], ["O", 0.3094, 0.7847, 0.2851], ["O", 0.8165, 0.0268, 0.9743], ["La", 0.4599, 0.4442, 0.5958], ["La", 0.2509, 0.4189, 0.0544], ["O", 0.1571, 0.7024, 0.4673], ["O", 0.0649, 0.517, 0.0465], ["O", 0.3151, 0.5423, 0.2049], ["La", 0.6216, 0.054, 0.0225], ["O", 0.5189, 0.5184, 0.8024], ["O", 0.0571, 0.5307, 0.2952], ["O", 0.6856, 0.9705, 0.4392], ["Mg", 0.0404, 0.6391, 0.1725], ["O", 0.4479, 0.1174, 0.6284], ["La", 0.5544, 0.9344, 0.6632], ["Mg", 0.3613, 0.6877, 0.1406], ["O", 0.6066, 0.3445, 0.3923], ["Mg", 0.8857, 0.5577, 0.3177], ["O", 0.3784, 0.2452, 0.0505], ["O", 0.7148, 0.4942, 0.9977], ["O", 0.214, 0.0449, 0.3028], ["La", 0.4694, 0.2493, 0.2538], ["O", 0.7094, 0.0509, 0.687], ["La", 0.1373, 0.8845, 0.3703], ["O", 0.3691, 0.3109, 0.4389], ["La", 0.7615, 0.4192, 0.5084], ["O", 0.0567, 0.5847, 0.7967], ["O", 0.8945, 0.3715, 0.3068], ["O", 0.0473, 0.0494, 0.4956], ["O", 0.236, 0.8077, 0.7767], ["La", 0.7094, 0.6865, 0.1053], ["La", 0.6991, 0.7365, 0.4605], ["La", 0.5465, 0.4007, 0.9557], ["La", 0.1245, 0.9638, 0.7088], ["O", 0.1277, 0.2513, 0.4404], ["La", 0.8425, 0.8891, 0.8038], ["O", 0.4631, 0.0855, 0.3641], ["O", 0.7166, 0.7946, 0.6531], ["O", 0.1097, 0.441, 0.5947], ["Mg", 0.7287, 0.0118, 0.2805], ["La", 0.1945, 0.4185, 0.407], ["O", 0.6589, 0.156, 0.2087], ["La", 0.9108, 0.4769, 0.904], ["O", 0.6155, 0.3139, 0.6471]]}, "run_times": ["r²SCAN and HSE06 on the channel's crystal in our DFT code (8 atoms): 91 s on 16 vCPUs (AMD EPYC).", "melt, quench and vibrations of the glass with PET-MAD, 6 runs (96 atoms): 672 to 782 s each on 4 vCPUs (Intel Xeon).", "r²SCAN relaxation of the glass in our DFT code, 6 runs (96 atoms): 94 to 1,003 s each on 16 vCPUs (AMD EPYC).", "levels of the glass in our DFT code, once with HSE06 and twice with dielectric-dependent PBE0, 6 runs (96 atoms): 298 to 543 s each on 16 vCPUs (AMD EPYC, Intel Xeon).", "melt and quench of the insulator on the channel with PET-MAD, 10 runs (232 atoms): 856 to 1,447 s each on 16 vCPUs (AMD EPYC, Intel Xeon).", "r²SCAN relaxation of the stack in our DFT code, 10 runs (232 atoms): 321 to 669 s each on 16 vCPUs (Intel Xeon)."]}